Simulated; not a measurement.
{"formula": "SnGeS3", "space_group": "P2_1/c", "property": "the gap in a hybrid made for molecules, with unscreened exchange at long range", "method": {"name": "a long-range corrected hybrid, starting from the crystal as relaxed in r²SCAN+rVV10", "program": "dft", "settings": {"hybrid": "LC-wPBE"}, "run_in": "LC-ωPBE", "as_run": ["The DFT code calculated the crystal as relaxed in r²SCAN+rVV10, with no atom moved, in LC-ωPBE, which has no exact exchange at short range and 100% at long range, on PBE."], "in_general": "CAM-B3LYP (Yanai et al., 2004) and LC-ωPBE (Vydrov and Scuseria, 2006) lack a crystal's screening. Spin–orbit coupling and zero-point motion are left out. Allowing for those, in our tests CAM-B3LYP's gaps were 1 to 3 eV too wide in semiconductors and main-group oxides, and LC-ωPBE's 4 to 5, reaching 5 and 7 with partly filled d shells. CAM-B3LYP was within about 1 eV in alkali halides and alkaline-earth fluorides. The DFT code gives the levels and the moments. Our own scripts find the band edges, taking levels between the k-mesh's points from a like hybrid of shorter range."}, "notes": ["The DFT code calculated the crystal as relaxed in r²SCAN+rVV10, with no atom moved, in LC-ωPBE, which has no exact exchange at short range and 100% at long range, on PBE."], "values": {"band_gap_by_LC-ωPBE_in_eV": 6.62}, "structure": {"cell": {"a": 7.312, "b": 10.14, "c": 6.849, "beta": 105.2}, "sites": [["Sn", "4e", 0.1234, 0.0802, 0.2743], ["Ge", "4e", 0.3177, 0.7093, 0.4966], ["S", "4e", 0.0529, 0.6769, 0.9196], ["S", "4e", 0.2225, 0.5054, 0.415], ["S", "4e", 0.4907, 0.2159, 0.6873]], "relaxed_in": "r²SCAN+rVV10", "starting_structure": "a measured one from the Crystallography Open Database"}, "notes_on_the_results": {"notes": ["Band gap (LC-ωPBE): 6.62 eV, indirect, from the zone-boundary point k = (0.5, 0, 0) to Γ. The least direct gap is 6.75 eV, at the zone-boundary point k = (0.5, 0, 0). r²SCAN+rVV10's own gap is 1.64 eV, and its least direct gap is 1.85 eV. Here k is in the reciprocal axes of the conventional cell."]}, "run_times": {"this_calculation": ["LC-ωPBE single point (20 atoms, 24 k-points): 2.2 min on 32 vCPUs (Intel Xeon).", "The DFT code, double-range-separated hybrid single point with band energies (20 atoms, 24 k-points, bands at 4 k-points): 3.0 min on 32 vCPUs (Intel Xeon).", "Together these used 2.8 vCPU-hours."]}}